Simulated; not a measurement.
{"formula": "Ba4Nb3VO12", "space_group": "Im-3m", "property": "magnetic ground state among collinear orders", "method": {"name": "r²SCAN+U (U = 1 eV on V)", "program": "dft", "known_error": "On oxides and halides with a U in our tests, it told rightly whether a magnet has a net moment or is an antiferromagnet in 158 of 184, missed measured ordered moments by 0.3 μB on average, and gave an order to 10 of 11 that really have none. Its competing phases and elements may have used any of our builds. Put on one zero, their energies agreed within 0.13 meV per atom in nine of ten, but about one magnetic run in fifty ended in another state."}, "notes": ["The moments are spins alone, and a site's is that within a sphere whose radius is about 0.4 of its atom's shortest bond."], "caution": "Some of these results are doubtful; see the notes after them.", "structure": {"cell": {"a": 8.178}, "sites": [["Ba", "8c", 0.25, 0.25, 0.25], ["Nb", "6b", 0, 0.5, 0.5], ["V", "2a", 0, 0, 0], ["O", "12d", 0.25, 0, 0.5], ["O", "12e", 0.2583, 0, 0]], "relaxed_in": "r²SCAN+U (U = 1 eV on V)", "starting_structure": "a calculated one from the Alexandria database"}, "values": {"magnetic_order": "ferromagnetic", "kind_of_order_is_decided_in_this_method": false, "net_moment_μB_per_formula_unit": 2.0, "magnetisation_T": 0.085, "site_moments_μB": {"Nb": -0.08, "V": 1.95}, "spin_polarisation_at_fermi_level_percent": -100, "whole_band_gap_of_the_insulating_spin_eV": 0.96, "list_of_orders": [{"order": "parallel spins", "energy_meV_per_magnetic_atom": 0}, {"order": "spins opposed in all of the V–V pairs at 7.08 Å", "energy_meV_per_magnetic_atom": 6.3}, {"order": "spins opposed in 1/4 of the V–V pairs at 7.08 Å", "energy_meV_per_magnetic_atom": 37}, {"order": "spins opposed in half of the V–V pairs at 7.08 Å", "energy_meV_per_magnetic_atom": 127}]}, "ground_state": {"method": "r²SCAN+U", "program": "dft", "energy_above_hull_meV_per_atom": 15}, "notes_on_the_results": {"notes": ["By their coarse meshes of k-points, the list's energies can be several meV off.", "The polarisation is averaged over about 0.1 eV, and is negative since it favours the minority spin.", "The magnetic order is undecided, since the lowest states are too close to rank with confidence. One of them has opposed spins and no net moment, and the values are for another.", "This is the lowest state found from nine collinear starts. The list's distances and energies, per V, are from rougher runs with fewer k-points, on the structure relaxed from parallel spins. With the full k-points, and relaxed only where that promised a gain, the best other state lies 3.9 meV per V higher. The list leaves out the state without moments, which lies at +1672.", "The V ions lie on a symmetry axis and, by a rough count from the net moment, may have their d level partly filled. Uniform strains that split it led to no clearly lower state, but no run started from a Jahn–Teller distortion that alternates from ion to ion. So r²SCAN+U could have missed a gap that needs such a distortion, or an order of the orbitals or charges.", "The electrons with a U may settle in several states, and this is the lowest that a search found in this cell.", "It is a half-metal, with its gap in the majority spin.", "The crystal comes out as a metal with its U, which suits insulators: a U favours moments, and an order of charges or orbitals that would open a gap can be missed."]}}